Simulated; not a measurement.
{"formula": "Mn2Fe2Ru", "space_group": "C2/m", "property": "altermagnetism and spin splitting", "method": {"name": "r²SCAN", "program": "dft", "known_error": "Its classing of a given order agreed with a second analysis for all 137 antiferromagnets in our tests, so it is as sure as the calculated order and structure."}, "notes": ["These values belong to the calculated collinear order, which may well not be the real one, and another order would have others.", "The remaining notes are on the crystal's structure and ground state.", "r²SCAN puts the magnetic metals Cr, Fe and Co too low in energy beside many of their compounds, so one that has been made can seem unstable, most of all where that element is among its competing phases.", "r²SCAN can give a metal moments that are too large, or that the real one lacks, and can choose the wrong order.", "r²SCAN's large moments on Mn made several metals' volumes over 5% too large in our tests."], "caution": "The crystal's structure or ground state is in some doubt; see the notes after the results.", "structure": {"cell": {"a": 14.704, "b": 3.061, "c": 5.826, "beta": 101.09}, "sites": [["Mn", "4i", -0.0045, 0, 0.2527], ["Mn", "4i", 0.2006, 0, 0.8498], ["Fe", "4i", 0.1998, 0, 0.3648], ["Fe", "4i", 0.3945, 0, 0.4622], ["Ru", "4i", 0.397, 0, 0.9393]], "relaxed_in": "r²SCAN", "starting_structure": "a calculated one from the Alexandria database"}, "values": {"is_altermagnet": false, "largest_spin_moment_within_a_sphere_μB": 3.49}, "ground_state": {"method": "r²SCAN", "program": "dft", "energy_above_hull_meV_per_atom": 89, "magnetic_order": "antiferromagnetic"}, "notes_on_the_results": {"notes": ["In the calculated order, spins are parallel out to 2.47 Å, and opposed in all of the Mn2–Mn2 pairs at 2.56 Å and in none of the Fe2–Mn2 pairs at 2.57 Å. An element's sites are numbered as they come in the structure. The real crystal's pattern can be another.", "It isn't an altermagnet, since a translation takes one spin's atoms to the other's, which makes the two spins' bands the same at every k-point. None of the orders that were searched is one.", "The remaining notes are on the crystal's structure and ground state.", "The crystal's relaxation moved far from the starting structure."]}}